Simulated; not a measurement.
{"formula": "NbON", "space_group": "P2_1/c", "property": "effective masses", "method": {"name": "r²SCAN without spin–orbit coupling or phonons, as the bare bands' conductivity masses, averaged over each edge's carriers at 300 K", "program": "The DFT code and BoltzTraP2 26.3.1", "known_error": "In our tests against HSE06 with spin–orbit coupling, r²SCAN's mean masses were 8% off for the electrons of 12 semiconductors and 13% off for the holes of nine, which were mostly too light."}, "notes": ["A carrier's mass is the harmonic mean over directions.", "The distance to the next band is the least at one k-point, among the states within 0.1 eV of the edge.", "Coordinates of k are in the reciprocal axes of the conventional cell.", "The remaining notes are on the crystal's structure and ground state.", "The gap in r²SCAN is typically 20 to 30% too narrow, by our tests."], "structure": {"cell": {"a": 4.982, "b": 5.04, "c": 5.196, "beta": 99.71}, "sites": [["Nb", "4e", 0.2074, 0.0482, 0.2804], ["O", "4e", 0.4393, 0.1781, 0.6504], ["N", "4e", 0.0549, 0.745, 0.5252]], "relaxed_in": "r²SCAN", "starting_structure": "a measured one from the Crystallography Open Database"}, "values": {"electron_mass_mₑ": 1.3, "electron_masses_by_direction_mₑ": {"at 32° from the normal to the bc plane": 1.1, "along b": 1.5, "at 32° from c": 1.6}, "electron_density_of_states_mass_mₑ": 1.3, "effective_density_of_conduction_states_at_300_K_per_cm3": 3.6e+19, "conduction_bottom_at": "zone-boundary point k = (0.5, 0, 0)", "distance_to_the_next_conduction_band_eV": 0.33, "hole_mass_mₑ": 1.5, "hole_masses_by_direction_mₑ": {"at 37° from the normal to the bc plane": 0.86, "at 37° from c": 1.4, "along b": 5.6}, "hole_density_of_states_mass_mₑ": 3.1, "effective_density_of_valence_states_at_300_K_per_cm3": 1.4e+20, "valence_top_at": "near k = (0, 0.31, 0)", "distance_to_the_next_valence_band_eV": 0.0}, "ground_state": {"method": "r²SCAN", "program": "dft", "energy_above_hull_meV_per_atom": 0, "magnetic_order": "none"}, "run_times": {"this_property": ["r²SCAN single point with band energies, 2 runs (12 atoms, 80 k-points): 9 s (bands at 1 k-point) and 20 s (bands at 125 k-points) on 4 vCPUs (Intel Xeon).", "r²SCAN single point with band energies, 4 runs (12 atoms, 80 k-points): from 6 s (bands at 263 k-points) to 16 s (bands at 320 k-points) on 16 vCPUs, summing to 35 s.", "BoltzTraP2, band interpolation and Boltzmann transport (12 atoms, 4 bands, 644 irreducible k-points): 9 s on 4 vCPUs (Intel Xeon).", "Together these used 12 vCPU-minutes."]}}